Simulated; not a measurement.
{"formula": "YNiGe3", "space_group": "Cmmm", "property": "sound speeds, the Debye temperature, and rough estimates of the thermal conductivity", "method": {"name": "Christoffel's equation for sound, starting from the crystal as relaxed in r²SCAN", "program": "dft", "run_in": "r²SCAN", "by_quantity": ["Debye temperature, longitudinal speed of sound, transverse speed of sound: r²SCAN, from the elastic constants"], "in_general": "The elastic constants, from strained cells in the ground state's own method, give the speeds and the Debye temperature. Cahill's model gives the conductivity of a glass, and Slack's formula a rough one for the crystal, with no scattering calculated and the anharmonicity guessed from Poisson's ratio. In our test on 51 measured crystals, with r²SCAN's elastic constants, Slack's was typically off by a factor of 2.6, either way. The ground state's own program gives the stresses. Our own scripts fit the elastic constants to them, and apply the published formulas."}, "caution": "Some of these results are doubtful; see the notes after them.", "values": {"longitudinal_sound_speed_of_a_polycrystal_in_km/s": 5.39, "shear_sound_speed_of_a_polycrystal_in_km/s": 3.17, "Debye_mean_of_the_sound_speeds_in_km/s": 3.49, "highest_sound_speed_in_any_direction_in_km/s": 6.19, "lowest_sound_speed_in_any_direction_in_km/s": 2.84, "acoustic_impedance_of_a_polycrystal_in_MRayl": 36.6, "Debye_temperature_from_the_elastic_constants_in_K": 398, "least_lattice_thermal_conductivity_at_300_K_by_Cahill's_model_in_W/(m_K)": 0.86, "lattice_thermal_conductivity_at_300_K_by_Slack's_formula_in_W/(m_K)": null}, "structure": {"cell": {"a": 4.073, "b": 21.48, "c": 4.082}, "sites": [["Y", "4i", 0, 0.1685, 0], ["Ni", "4j", 0, 0.39, 0.5], ["Ge", "4i", 0, 0.4428, 0], ["Ge", "4j", 0, 0.0574, 0.5], ["Ge", "4j", 0, 0.2837, 0.5]], "relaxed_in": "r²SCAN", "starting_structure": "a calculated one from the Materials Project"}, "notes_on_the_results": {"notes": ["Sound, from the elastic constants by the DFT code's r²SCAN: in a polycrystal 5.39 km/s lengthwise and 3.17 in shear, from a bulk modulus of 107 GPa, a shear modulus of 68.1 GPa and a density of 6.80 g/cm³. Its acoustic impedance is 36.6 MRayl.", "The three waves' speeds in km/s are 5.34, 3.33 and 2.94 along a; 6.19, 3.33 and 2.84 along b; 5.20, 2.94 and 2.84 along c. Over all directions they range from 2.84 to 6.19.", "Debye temperature: 398 K, from a mean speed of 3.49 km/s, which is over the single crystal's directions and weights the slowest waves most.", "Cahill's model gives 0.86 W/(m K) at 300 K for the conductivity that its lattice would have as a glass, which is roughly the least that it could have.", "In r²SCAN it is a metal, whose electrons carry and scatter heat, so Slack's estimate is left out.", "A strain moves atoms by up to 0.10 Å, so a constant may depend on the strain's size."]}, "run_times": {"this_calculation": ["r²SCAN relaxation in a fixed cell for the elastic constants, 7 runs (10 atoms, 16×16×16 k-mesh): from 3.3 min (4 steps) to 12 min (8 steps) on 16 vCPUs (AMD EPYC), summing to 56 min.", "r²SCAN single point for the elastic constants (10 atoms, 16×16×16 k-mesh): 48 s on 16 vCPUs (AMD EPYC).", "Together these used 15 vCPU-hours."]}}